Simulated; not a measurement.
{"formula": "Li2CO3", "space_group": "C2/c", "property": "relaxed structure and ground state", "method": {"name": "rev-vdW-DF2", "program": "VASP 6.6.1", "in_general": "The crystal is relaxed with density functional theory in VASP, a plane-wave PAW code, using rev-vdW-DF2, a nonlocal van der Waals functional, with spin. DFT starts from a learned potential's guess (PET-MAD or PET-OMat) where that lies near the starting structure, and from the starting structure too where the guess goes far. A few collinear magnetic orders are tried wherever a moment survives, and the relaxation keeps the starting symmetry unless such an order lowers it. All this is at 0 K, for perfectly ordered crystals, without zero-point energy, spin–orbit coupling or a Hubbard U. VASP gives the energies, forces and stresses, and our own optimiser moves the atoms and the cell, with the stress corrected for the finite cutoff."}, "values": {"volume_Å3_per_atom": 9.79, "density_g_per_cm3": 2.09, "formation_energy_eV_per_atom": -2.01, "band_gap_eV": 5.06, "least_direct_gap_eV": 5.19, "magnetic_order": "none"}, "structure": {"cell": {"a": 8.378, "b": 5.001, "c": 6.164, "beta": 114.56}, "sites": [["Li", "8f", 0.1969, 0.0524, 0.3358], ["C", "4e", 0, 0.5659, 0.25], ["O", "4e", 0, 0.8222, 0.25], ["O", "8f", 0.1469, 0.4351, 0.312]], "relaxed_in": "rev-vdW-DF2", "starting_structure": "a measured one from the Crystallography Open Database", "before_relaxation": {"space_group": "C2/c", "cell": {"a": 8.353, "b": 4.974, "c": 6.189, "beta": 114.68}, "sites": [["Li", "8f", 0.1955, 0.0557, 0.3312], ["C", "4e", 0, 0.5676, 0.25], ["O", "4e", 0, 0.8231, 0.25], ["O", "8f", 0.1468, 0.4366, 0.3136]]}}, "measured": ["Measured at an unlisted temperature: a = 8.353 Å, b = 4.974 Å, c = 6.189 Å and β = 114.68° (Idemoto et al., Journal of Physics and Chemistry of Solids, 1998; COD 9009642). The relaxed volume is 0.5% larger. In the measured cell, the relaxed fractional coordinates put every atom within 0.04 Å of its measured place."], "notes_on_the_results": {"notes": ["Relaxed Li₂CO₃: space group C2/c, 12 atoms in the primitive cell, 9.79 Å³ per atom, 2.09 g/cm³", "Neighbours: Li has 4 O at 1.90 to 2.02 Å [LiO₄ tetrahedron, angles 94 to 116°]. C has 3 O (1 at 1.28 and 2 at 1.30 Å). O1 has 1 C at 1.28 Å and 2 Li at 1.90 Å. O2 has 1 C at 1.30 Å and 3 Li (1 at 1.95, 1 at 1.97 and 1 at 2.02 Å). The shortest Li–Li distance is 2.70 Å.", "Formation energy: −2.010 eV per atom, from bcc Li (space group Im-3m), graphite (space group P6_3/mmc) and O₂ molecules.", "Magnetism: no moments survive from a start with parallel spins.", "Band gap (rev-vdW-DF2): 5.06 eV, indirect, from a point near k = (0, 0.67, 0) to a point near k = (0.25, 0, −0.09). The least direct gap is 5.19 eV, at a point near k = (0.3, 0, −0.14). Here k is in the reciprocal axes of the conventional cell."]}, "run_times": {"this_calculation": ["VASP, rev-vdW-DF2 single point, 2 runs (12 atoms): 38 s (45 k-points, spin-polarised, light settings) and 54 s (180 k-points) on 16 vCPUs (AMD EPYC).", "The learned potential PET-OMat, finite-difference Hessian to precondition DFT's relaxation (12 atoms): 10 s on 4 vCPUs (Intel Xeon).", "VASP, rev-vdW-DF2 relaxation (12 atoms, 45 k-points, 3 steps): 47 s on 16 vCPUs (AMD EPYC).", "VASP, rev-vdW-DF2 single point with band energies (12 atoms, 72 k-points, bands at 184 k-points): 1.8 min on 16 vCPUs (AMD EPYC).", "Together these used 67 vCPU-minutes."]}}